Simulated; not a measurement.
{"formula": "Fe2Pd9Au", "space_group": "P4/mmm", "property": "plasma frequency and Fermi velocity", "method": {"name": "r²SCAN", "program": "The DFT code and BoltzTraP2 26.3.1", "known_error": "In our tests on 28 metals, its plasma frequencies missed the measured ones by 13% in the median and were mostly too high, most of all in the magnets Fe and FeSn, at 1.7 and 2.6 times the measured."}, "notes": ["BoltzTraP2 interpolated the bands from 1836 irreducible k-points. The sums over the Fermi surface are at 300 K, without spin–orbit coupling. The plasma frequency is Drude's, unscreened. All electrons are taken to have one mean free path λ, which isn't calculated. Correlations that make electrons heavier are left out.", "These are the figures of the magnetic order that is given, and can change much with that order.", "The remaining notes are on the crystal's structure and ground state.", "r²SCAN puts the magnetic metals Cr, Fe and Co too low in energy beside many of their compounds, so one that has been made can seem unstable, most of all where that element is among its competing phases.", "r²SCAN can give a metal moments that are too large, or that the real one lacks, and can choose the wrong order."], "values": {"plasma_frequency_eV": 4.83, "rms_fermi_velocity_1e5_m_per_s": 4.5, "resistivity_times_mean_free_path_1e-16_ohm_m2": 12.5, "lowest_plasma_frequency_eV": 4.46, "highest_plasma_frequency_eV": 5.0, "resistivity_times_mean_free_path_along_best_axis_1e-16_ohm_m2": 11.0, "resistivity_times_mean_free_path_along_worst_axis_1e-16_ohm_m2": 17.2, "spin_polarisation_of_current_percent": 40}, "structure": {"cell": {"a": 3.905, "c": 11.625}, "sites": [["Fe", "2g", 0, 0, 0.3328], ["Pd", "1c", 0.5, 0.5, 0], ["Pd", "2e", 0, 0.5, 0.5], ["Pd", "2h", 0.5, 0.5, 0.3382], ["Pd", "4i", 0, 0.5, 0.1772], ["Au", "1a", 0, 0, 0]], "relaxed_in": "r²SCAN", "starting_structure": "a calculated one from the Alexandria database"}, "ground_state": {"method": "r²SCAN", "program": "dft", "energy_above_hull_meV_per_atom": 5, "magnetic_order": "ferromagnetic"}, "notes_on_the_results": {"notes": ["The plasma frequency is 5.00 eV in the ab plane and 4.46 along c, with a root mean square of 4.83.", "The resistivity times λ is 11.0 × 10⁻¹⁶ Ω m² in the ab plane and 17.2 along c, with a harmonic mean of 12.5.", "The mean plasma frequency is 4.04 eV for the majority spin and 2.65 eV for the minority spin, which add in squares. In these sums the two spins have 0.12 and 0.53 states per eV and atom, with root-mean-square velocities of 8.77 and 2.74 × 10⁵ m/s. With one relaxation time, the current's spin polarisation is 40%, in favour of the majority spin."]}, "run_times": {"this_property": ["r²SCAN single point with band energies, 16 runs (12 atoms, 648 k-points, spin-polarised): from 19 s (bands at 56 k-points) to 62 s (bands at 320 k-points) on 16 vCPUs (AMD EPYC), summing to 10 min.", "BoltzTraP2, band interpolation and Boltzmann transport, 5 runs (12 atoms): from 19 s (23 bands, 56 irreducible k-points) to 54 s (25 bands, 1,836 irreducible k-points) on 4 vCPUs (AMD EPYC), summing to 2.5 min.", "Together these used 2.9 vCPU-hours."]}}